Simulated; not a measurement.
{"subject": "InP with Ca on 1.56% of the In sites (3.1×10²⁰ cm⁻³)", "series": ["Dopants on 1.56% of the In sites of InP (3.1×10²⁰ cm⁻³)", "Ca on In in InP"], "host": {"name": "InP", "space_group": "F-43m", "conventional_vectors_ang": {"a": [5.886, 0.0, 0.0], "b": [0.0, 5.886, 0.0], "c": [0.0, 0.0, 5.886]}, "about": "Its lattice was relaxed beforehand in our DFT code, with r²SCAN+rVV10.", "conduction_edge_at": "Γ", "valence_edge_at": "Γ"}, "cell": {"about": "One neutral dopant in a periodic cell with the undoped lattice, so the dopants form an ordered array, all of them substitutional, with no pairs, clusters or compensating defects. It doesn't show whether so much can be dissolved, or how much of it would be active in a real sample. In particular, one neutral dopant can't form a negative DX centre by taking another's electron.", "formula": "In63P64Ca", "nearest_dopants_apart_ang": 16.6, "vectors_ang": [[0.0, 11.771, 11.771], [11.771, 0.0, 11.771], [11.771, 11.771, 0.0]]}, "structure": {"method": "r²SCAN in VASP 6.6.1 (our patched build), on a k-mesh of 3×3×3, through Γ, with our own optimiser. PBEsol first relaxed 6 starts with no symmetry in a cell of 64 atoms: the dopant on its site, with its neighbours moved out or in, with a bond broken in either of two ways, and shaken. r²SCAN then relaxed the lowest few there, each with the symmetry that it nearly had, and the best once more with no symmetry and a bond stretched. The lowest, and up to three others that might be lower at this concentration, were then relaxed in this cell. A form with less symmetry is taken only if it's lower by about 0.03 eV. In r²SCAN, a dopant whose valence differs from the replaced atom's began with a moment, and unless one is given lost it, or was lower without it. A hybrid's own relaxation, which wasn't run, might trap a carrier that this leaves free.", "site": "In site, beside 4 P", "point_group": "-43m", "keeps_the_site's_symmetry": true, "dopant's_move_ang": 0.0, "bonds_ang": ["P 2.715", "P 2.715", "P 2.715", "P 2.715"], "the_replaced_atom's_bonds_ang": ["P 2.549", "P 2.549", "P 2.549", "P 2.549"], "atoms_near_the_dopant_ang": ["Ca 0.000 0.000 0.000", "P 1.568 -1.568 -1.568", "P -1.568 1.568 -1.568", "P -1.568 -1.568 1.568", "P 1.568 1.568 1.568", "In 2.961 2.961 0.023", "In -2.961 -2.961 0.023", "In 2.961 0.023 2.961", "In -0.023 -2.961 2.961", "In -2.961 0.023 -2.961", "In -0.023 2.961 -2.961", "In 0.023 2.961 2.961", "In -2.961 -0.023 2.961", "In -2.961 2.961 -0.023", "In 0.023 -2.961 -2.961", "In 2.961 -0.023 -2.961", "In 2.961 -2.961 -0.023"]}, "lattice_strain": {"method": "r²SCAN in VASP 6.6.1 (our patched build): the doped cell's stress, less the undoped cell's and corrected for the plane waves' cutoff and the forces left on its atoms, over the host's stiffness. This is the strain that would free the cell, to first order, averaged over the dopant's orientations. It includes the free carriers' own effect. The bands below are at the undoped lattice, and the gap's further change is the undoped host's under this strain, in r²SCAN.", "known_error": "Against measured lattices, for 17 dopants in Si, Ge, diamond, GaAs, GaSb and two oxides, the median error in the strain over the dopants' density was 0.25 Å³, or 9%, with every sign right, which passed our check. In those oxides, Nb's in SrTiO₃ was 1% too large, and Sn's in In₂O₃ 37% too small. It has no layered host.", "mean_linear_strain_percent": 0.128, "linear_strain_over_the_dopants'_density_ang3": 4.16, "gap's_further_change_eV": -0.022}, "bands": {"method": "Each method is a self-consistent run in VASP 6.6.1 (our patched build) on the structure above, with a Gaussian smearing of 0.08 eV and no spin–orbit coupling. Our own script unfolds its orbitals by projecting them on the host's Bloch states. A doped cell's band edge is where most of the weight of the host's edge state has gone, so the dopant's own states may lie in the gap beyond it. Where the dopant splits degenerate states, an edge or valley is the mean of those that fold onto one k-point of the cell. Changes are from the same cell with no dopant, and an edge's own shift is against the mean potential at the cores of the host's atoms beyond the dopant's neighbours. A share on an atom is that of the weight within all the atoms' spheres. Carriers count as free where over half of their orbital (or 35%, if that gives a whole number of them) lies on the host's few states nearest the edge, or nearly all on its nearest dozen, and the edge itself holds some. Two filled orbitals that share one such state evenly count as one. The plane waves reach 330 eV, with the PAW files Ca_sv, In_d_GW and P_GW. The undoped host's Fermi surface for that many carriers comes from fine k-meshes of its primitive cell, in the same method, at 0 K, and gives the rigid bands' values. The unfolded band's shift and slope at 4 pairs of k-points then give the values with the dopant, and those with the same carriers in a uniform background in its place. Those points lie away from the array's Bragg planes, on HSE06's surface for the nearest of 0.5, 1, 2 or 3 carriers in the cell. An ordered array also slows an orbital just by mixing in the host's states that it folds nearby, as a random alloy wouldn't. So the slope is divided by that which the same mixture of up to 14 of the nearest would have in the rigid bands. The Fermi level and the edges keep the array's repulsion between those states, except among nearly level ones, whose mean is taken. The optical mass is ne²/ε₀ωp², with ωp unscreened, so a measured plasma edge lies lower by about √ε∞. It has no enhancement by phonons. None of these functionals has the carriers' dynamical screening, which narrows a real doped crystal's gap, and only the hybrid has part of their exchange. The absorption edge is the lowest vertical transition that the carriers don't block, whether or not it's allowed, with no excitons or band tails. The band that holds no carriers is taken to shift as its edge does. The array folds host states near the valence edge onto each other, and the dopant's self-consistent potential mixes them. The scattering potential is the root-mean-square matrix element between those that first become nearly level, about 0.16 eV from the edge and 0.46 Å⁻¹ apart, times the cell's volume. Where a second band is nearly level at the same wavevector, the mean includes the element with it too, which may be zero by symmetry. In the Born approximation the rate of scattering between them goes as its square. It isn't a mobility, and says nothing of scattering between other states. It's left out where the dopant mixes them strongly with further levels.", "known_error": "The masses missed our check against measured plasma energies: for 10 pairs of host and dopant, HSE06's median error was 32%, and the meta-GGAs' 19 to 34%. In HSE06, Mo in In₂O₃ got no mass, and counts as a miss. P in Ge was within 1%, Sn in In₂O₃ about 10% too light, C in GaAs 45% too heavy, and Nb in SrTiO₃ 65% too light. Two labs' masses for Al in ZnO themselves differ by a factor of 1.8. The rise of the absorption edge, or of the Fermi level over the valence edge, missed our check: for 10 donors in oxides and GaN, HSE06's was always above the measured one, by a median of 0.24 eV, or 82%, and the meta-GGAs' by 0.23 to 0.29 eV. It had the right order in 39 of the 41 pairs of one lab's samples that differ by over 0.05 eV. The gap's narrowing by carriers missed our check: for Si in β-Ga₂O₃ and Zn in GaAs, HSE06 gave only about 12% of that inferred from measurements, and the meta-GGAs about 5%. In our tests on F in ZnO and Al in Si, a cutoff of 620 eV with finer grids moved the meta-GGAs' change of gap, Fermi level and mass by at most 1%. For Al in 54 atoms of Si, a finer k-mesh moved HSE06's by 3%, 1% and under 1%. The array's shape matters. For 147 dopants in two shapes of cell, scaled to one concentration, r²SCAN's change of gap differed by a median of 0.012 eV (28% of it), and for one in ten by over 0.04 eV, or more than its own size. Between two shapes of cell, for 120 donors and acceptors in r²SCAN, the dopant's effect on the Fermi level differed by a median of 0.006 eV (2% of its depth), and for one in ten by over 0.04 eV (9%). Its effect on the mass differed by under 4% of the mass for nine in ten. ", "r²SCAN, a meta-GGA": {"k_mesh": "3×3×3, through Γ", "spin": "It was started with a moment, and lost it.", "outcome": "Each dopant gives 1 free hole to the host's valence band, or 3.1×10²⁰ cm⁻³.", "gap_change_eV": 0.022, "conduction_edge": {"shift_eV": 0.042, "weight_kept_percent": 97, "on_the_dopant_percent": 0.0}, "valence_edge": {"shift_eV": 0.02, "weight_kept_percent": 96, "on_the_dopant_percent": 1.2}, "free_holes": {"with_the_dopant": {"fermi_level_below_the_valence_edge_eV": 0.098, "fermi_level_below_the_conduction_edge_eV": 1.196, "absorption_edge's_rise_eV": 0.212, "optical_mass_in_electron_masses": 0.564, "unscreened_plasma_energy_eV": 0.866}, "undoped_in_a_uniform_background": {"gap_change_eV": 0.006, "fermi_level_below_the_valence_edge_eV": 0.112, "absorption_edge's_rise_eV": 0.21, "optical_mass_in_electron_masses": 0.486, "unscreened_plasma_energy_eV": 0.933}, "undoped_with_rigid_bands": {"fermi_level_below_the_valence_edge_eV": 0.112, "absorption_edge's_rise_eV": 0.204, "optical_mass_in_electron_masses": 0.484, "unscreened_plasma_energy_eV": 0.934, "states_at_the_fermi_level_per_eV_cm3": 4.2e+21}, "rigid_bands'_change_with_spin_orbit_coupling": {"fermi_level's_depth_eV": 0.025, "optical_mass_percent": 15}}, "band_at_the_fermi_surface": {"slope_over_the_undoped_band's": 0.86, "at_each_pair_of_k_points": [0.86, 0.86, 0.86, 0.86], "with_only_the_seven_nearest_put_down_to_the_array": 0.86, "with_the_array's_own_slowing": 0.83, "weight_kept_percent": 89, "on_the_dopant_percent": 1.6, "mostly_in_its_shell": "d", "on_the_replaced_atom_when_undoped_percent": 0.4}, "scattering_potential_for_holes_eV_ang3": 30.0}, "TASK, a meta-GGA made for band gaps": {"k_mesh": "3×3×3, through Γ", "spin": "It was started with a moment, and lost it.", "outcome": "Each dopant gives 1 free hole to the host's valence band, or 3.1×10²⁰ cm⁻³.", "gap_change_eV": 0.016, "conduction_edge": {"shift_eV": 0.039, "weight_kept_percent": 96, "on_the_dopant_percent": 0.0}, "valence_edge": {"shift_eV": 0.023, "weight_kept_percent": 96, "on_the_dopant_percent": 1.1}, "free_holes": {"with_the_dopant": {"fermi_level_below_the_valence_edge_eV": 0.102, "fermi_level_below_the_conduction_edge_eV": 1.932, "absorption_edge's_rise_eV": 0.203, "optical_mass_in_electron_masses": 0.557, "unscreened_plasma_energy_eV": 0.871}, "undoped_in_a_uniform_background": {"gap_change_eV": 0.007, "fermi_level_below_the_valence_edge_eV": 0.116, "absorption_edge's_rise_eV": 0.209, "optical_mass_in_electron_masses": 0.477, "unscreened_plasma_energy_eV": 0.941}, "undoped_with_rigid_bands": {"fermi_level_below_the_valence_edge_eV": 0.116, "absorption_edge's_rise_eV": 0.201, "optical_mass_in_electron_masses": 0.476, "unscreened_plasma_energy_eV": 0.943, "states_at_the_fermi_level_per_eV_cm3": 4e+21}}, "band_at_the_fermi_surface": {"slope_over_the_undoped_band's": 0.85, "at_each_pair_of_k_points": [0.86, 0.85, 0.85, 0.85], "with_only_the_seven_nearest_put_down_to_the_array": 0.85, "with_the_array's_own_slowing": 0.83, "weight_kept_percent": 89, "on_the_dopant_percent": 1.5, "mostly_in_its_shell": "d", "on_the_replaced_atom_when_undoped_percent": 0.4}, "scattering_potential_for_holes_eV_ang3": 28.0}, "LAK, a meta-GGA made for gaps and bonding": {"k_mesh": "3×3×3, through Γ", "spin": "It was started with a moment, and lost it.", "outcome": "Each dopant gives 1 free hole to the host's valence band, or 3.1×10²⁰ cm⁻³.", "gap_change_eV": 0.016, "conduction_edge": {"shift_eV": 0.039, "weight_kept_percent": 97, "on_the_dopant_percent": 0.0}, "valence_edge": {"shift_eV": 0.023, "weight_kept_percent": 95, "on_the_dopant_percent": 1.2}, "free_holes": {"with_the_dopant": {"fermi_level_below_the_valence_edge_eV": 0.091, "fermi_level_below_the_conduction_edge_eV": 1.706, "absorption_edge's_rise_eV": 0.188, "optical_mass_in_electron_masses": 0.622, "unscreened_plasma_energy_eV": 0.825}, "undoped_in_a_uniform_background": {"gap_change_eV": 0.005, "fermi_level_below_the_valence_edge_eV": 0.105, "absorption_edge's_rise_eV": 0.192, "optical_mass_in_electron_masses": 0.527, "unscreened_plasma_energy_eV": 0.896}, "undoped_with_rigid_bands": {"fermi_level_below_the_valence_edge_eV": 0.106, "absorption_edge's_rise_eV": 0.187, "optical_mass_in_electron_masses": 0.525, "unscreened_plasma_energy_eV": 0.897, "states_at_the_fermi_level_per_eV_cm3": 4.4e+21}}, "band_at_the_fermi_surface": {"slope_over_the_undoped_band's": 0.84, "at_each_pair_of_k_points": [0.85, 0.84, 0.84, 0.85], "with_only_the_seven_nearest_put_down_to_the_array": 0.84, "with_the_array's_own_slowing": 0.82, "weight_kept_percent": 87, "on_the_dopant_percent": 1.7, "mostly_in_its_shell": "d", "on_the_replaced_atom_when_undoped_percent": 0.4}, "scattering_potential_for_holes_eV_ang3": 28.0}, "no_result": {"HSE06": "It wasn't run in this cell."}, "agreement": "The methods agree on the number of free carriers. At the undoped lattice the gap widens in r²SCAN, TASK and LAK. Against the rigid bands', the optical mass rises in r²SCAN, TASK and LAK."}, "run_times": ["PBEsol relaxation of a doped cell in VASP, 6 runs (64 atoms): 147 to 548 s each on 8 vCPUs (AMD EPYC, Intel Xeon).", "r²SCAN relaxation of a doped cell in VASP, 4 runs (64 to 128 atoms): 619 to 3,283 s each on 32 vCPUs (AMD EPYC, Intel Xeon).", "r²SCAN bands of the doped cell in VASP, 2 runs (128 atoms): 5,312 to 8,115 s each on 32 vCPUs (AMD EPYC, Intel Xeon).", "r²SCAN bands of the undoped cell in VASP (128 atoms): 3,751 s on 32 vCPUs (AMD EPYC).", "r²SCAN bands of the undoped cell with carriers in a uniform background in VASP (128 atoms): 5,843 s on 32 vCPUs (Intel Xeon).", "TASK bands of the doped cell in VASP (128 atoms): 5,693 s on 32 vCPUs (Intel Xeon).", "TASK bands of the undoped cell in VASP (128 atoms): 4,544 s on 32 vCPUs (AMD EPYC).", "TASK bands of the undoped cell with carriers in a uniform background in VASP (128 atoms): 4,039 s on 32 vCPUs (AMD EPYC).", "LAK bands of the doped cell in VASP (128 atoms): 5,071 s on 32 vCPUs (Intel Xeon).", "LAK bands of the undoped cell in VASP (128 atoms): 5,286 s on 32 vCPUs (AMD EPYC).", "LAK bands of the undoped cell with carriers in a uniform background in VASP (128 atoms): 4,326 s on 32 vCPUs (AMD EPYC).", "r²SCAN stress of the doped cell in VASP (128 atoms): 6,002 s on 32 vCPUs (Intel Xeon).", "r²SCAN stress of the undoped cell in VASP (128 atoms): 2,832 s on 32 vCPUs (AMD EPYC)."]}